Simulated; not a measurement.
{"fragment": "Mo(C6H6)2", "formula": "MoC12H12", "covered_by": "H*, 20 in the cell, or 11.4 a nm²", "abbreviations": {"C6H6": "benzene, C6H6"}, "face": "Mo(110)", "about": "Part of a network of reactions for the thermal atomic layer deposition of Mo on itself. The slab was cut from the crystal at rev-vdW-DF2's lattice (a = 3.149 Å), and is 6.7 Å thick, with its lowest 50% of atoms held. In rev-vdW-DF2's tests of this slab with Cl, CO and an adatom, a finer k-mesh than the energies' moved an energy of adsorption by up to 0.03 eV (1.5%), a wider cell (where the site was the same) by 0.02 eV (0.8%), and more held layers by 0.02 eV (0.9%), where the percentages are of those energies' mean size. ", "method": "Plane-wave PAW DFT in our DFT code. rev-vdW-DF2 made the structures and vibrations, from starts that learned potentials proposed, and r²SCAN+rVV10, optB88-vdW and RPBE are single points on those structures. optB88-vdW is close kin to rev-vdW-DF2, so their agreement shows little. RPBE has no dispersion, so it binds large fragments too weakly, to the slab and to each other. A star marks what is adsorbed. Energies are electronic, with no zero-point energy unless they say so. PET-MAD ran with D3 dispersion. The slab is Mo100, with its lowest 50 atoms held, in a cell of 1.75 nm² by 27.5 Å, with a dipole correction. Its k-mesh is 2×2 shifted for structures and 3×3 for energies, which are extrapolated from a Gaussian smearing of 0.2 eV. Each energy had a search for lower electronic states. rev-vdW-DF2's also tested for a magnet, and the other methods have spin only where it found one. In a bond or a structure the slab's atoms are marked (s) and the layer's (l), and z is from the slab's highest atom under the layer alone. Atoms count as bonded within 1.22 times the sum of their covalent radii plus 0.1 Å, and hollows of different stacking aren't told apart. Wavenumbers are with the slab held still, so by the reduced mass the stretch of a bond to one of its atoms is too low, by up to about half where that atom is much the lighter. The layer is held still too, so the stretch of a heavy atom's bond to one of its light atoms can be several times too low. The layer's copies are spectators, and whatever the equation names is added to them. Every structure has that same count, which stay whole on the slab but are arranged anew, and its energy is taken against the layer alone, as its own search arranged it, which needn't be the lowest way. What is added can squeeze the spectators into the rest of a small cell, which can cost more than on a wide face at this coverage. Only a metal atom that is added, bare or in a complex, may bond to spectators, and not if one of its ligands is their like. Any other bond to one counts as another species, and so as another step. Whether such a layer would form, or last at a process's temperature, isn't tested here.", "the_layer_alone_in_rev-vdW-DF2": {"copies_by_their_bonds": {"H to 3 Mo": 20}}, "known_errors": ["Against 9 binding energies of H, O and small molecules on Ru, Rh and Ir, derived from measurements, the mean absolute error was 0.33 eV (29% of the mean size) in rev-vdW-DF2, 0.49 (43%) in r²SCAN+rVV10, 0.33 (29%) in optB88-vdW and 0.29 (25%) in RPBE. In rev-vdW-DF2, all of them were too strong. RPBE's error is mostly that of NH₃ and two alkanes, which it binds too weakly or not at all. In rev-vdW-DF2, 7 differences between them of over 0.2 eV (0.61 on average) were 25% off, and 100% had the right sign. So rev-vdW-DF2 missed our pass mark (0.2 eV and 25%, with differences under 50% off and 85% right in sign). Trends between faces are barely tested. No measured case had a halogen, a precursor or a large ligand, or was on Mo or a compound.", "In all 26 whole reactions that were checked against tabulated enthalpies (of metal halides, carbonyls and RuO₄), all four methods put the way from the gaseous precursor to the film too far uphill, by a mean 1.6 to 1.9 eV a molecule (47% to 57% of the mean size). Their spread doesn't show this error, and how it's shared among the steps is unknown.", "That check is of clean faces. Among spectators only two values were checked, water's binding among O on Ru and CO's barrier to burning among O on Rh (with 0.44 of a layer, against the measured 0.5), and the mean absolute error was 0.18 eV (20% of the mean size) in rev-vdW-DF2, 0.33 (37%) in r²SCAN+rVV10, 0.18 (21%) in optB88-vdW and 0.27 (30%) in RPBE. These are too few for a pass.", "A lower arrangement may exist. A fragment that is no step's reactant has seldom had such a start.", "Of 161 random states and tops on covered faces, a search twice as long from another seed found one lower by over 0.1 eV for 29 (18%), by 1.12 eV at most, and only a higher one for 25. It found one for 1 of the 2 that had none.", "In 14 random cases with no spin in the narrower cells, VASP's r²SCAN+rVV10 gave the saddles' heights over their two ends within 0.008 eV of this program's on average (1.0% of their mean size), and 0.04 eV at worst."], "search": "The learned potential PET-MAD relaxed 56 starts, and then 32 changes to the lowest. The starts brought the free molecule down onto the layer or into a hole in it, or took its poses from the clean face, so a lower form may lie behind a barrier. Another learned potential relaxed the lowest again. DFT relaxed 5 of the proposed structures.", "reaction": "Mo(C6H6)2(g) → Mo(C6H6)2*", "its_energy_eV": {"covered": {"rev-vdW-DF2": -1.66, "r²SCAN+rVV10": -1.89, "optB88-vdW": -1.51, "RPBE": 0.31, "range": "2.20 eV, 164% of their mean size (0.38 eV without RPBE)", "signs": "differ, but only by RPBE's"}, "clean": {"rev-vdW-DF2": -2.0, "r²SCAN+rVV10": -2.25, "optB88-vdW": -1.86, "RPBE": -0.15}}, "rise_from_the_clean_face_eV": {"rev-vdW-DF2": 0.35, "r²SCAN+rVV10": 0.36, "optB88-vdW": 0.35, "RPBE": 0.45, "range": "0.10 eV, 26% of their mean size (0.01 eV without RPBE)", "signs": "agree"}, "in_rev-vdW-DF2": {"bonded": "C to 1 Mo (×3); C to 2 Mo (×2); C to 3 Mo", "bonded_on_the_clean_face": "C to 3 Mo; C to 1 Mo (×5)", "bonds_to_the_slab_Å": {"C2–Mo(s)": [2.31], "C4–Mo(s)": [2.66, 2.68], "C6–Mo(s)": [2.3], "C8–Mo(s)": [2.55, 2.69], "C10–Mo(s)": [2.26], "C12–Mo(s)": [2.55, 2.59, 2.66]}, "own_bonds_Å": {"Mo1–C2": 2.3, "Mo1–C4": 2.35, "C2–C4": 1.45, "Mo1–C6": 2.29, "C4–C6": 1.46, "Mo1–C8": 2.36, "C6–C8": 1.47, "Mo1–C10": 2.25, "C8–C10": 1.46, "Mo1–C12": 2.49, "C2–C12": 1.48, "C10–C12": 1.48, "Mo1–C14": 2.25, "Mo1–C16": 2.27, "C14–C16": 1.43, "Mo1–C18": 2.26, "C16–C18": 1.42, "Mo1–C20": 2.25, "C18–C20": 1.43, "Mo1–C22": 2.27, "C20–C22": 1.42, "Mo1–C24": 2.24, "C14–C24": 1.43, "C22–C24": 1.42}, "bader_charge_e": -0.55, "bader_charges_e": {"Mo1": 1.12, "C2": -0.29, "C4": -0.21, "C6": -0.3, "C8": -0.24, "C10": -0.32, "C12": -0.28, "C14": -0.13, "C16": -0.12, "C18": -0.13, "C20": -0.13, "C22": -0.11, "C24": -0.13}, "work_function_eV": {"the_layer_alone": 4.84, "with_it": 3.94}, "wavenumbers_cm-1": "38 39 43 86 93 103 119 165 186 216 246 272 332 359 365 387 391 458 461 507 531 535 588 590 601 643 654 742 772 801 804 818 824 829 840 854 858 889 902 911 949 955 977 984 990 1040 1051 1085 1102 1113 1120 1231 1258 1304 1306 1315 1332 1350 1377 1407 1410 1432 1448 2912 3001 3033 3046 3066 3077 3081 3085 3092 3096 3098 3100", "to_the_nearest_spectators_Å": ["H3–H(l) 2.10", "H13–H(l) 2.26", "H13–H(l) 2.36"], "structure_Å": "Mo1 0.00 0.00 4.06; C2 -1.35 -0.72 2.35; H3 -2.29 -1.12 2.72; C4 -0.16 -1.54 2.30; H5 -0.23 -2.60 2.57; C6 1.16 -0.92 2.32; H7 2.05 -1.51 2.56; C8 1.28 0.54 2.15; H9 2.25 1.00 2.39; C10 0.08 1.37 2.27; H11 0.16 2.43 2.51; C12 -1.23 0.72 2.01; H13 -2.11 1.33 2.29; C14 1.08 1.05 5.73; H15 1.87 1.79 5.66; C16 -0.29 1.45 5.78; H17 -0.54 2.51 5.70; C18 -1.33 0.48 5.83; H19 -2.37 0.79 5.80; C20 -1.00 -0.92 5.85; H21 -1.80 -1.66 5.87; C22 0.36 -1.32 5.87; H23 0.61 -2.38 5.87; C24 1.40 -0.35 5.78; H25 2.44 -0.67 5.71; Mo(s) -1.54 -1.07 0.07; Mo(s) 1.19 -1.11 0.02; Mo(s) 0.25 1.47 0.02; Mo(s) -2.49 1.50 -0.06; H(l) -3.07 -2.07 1.01; H(l) -2.06 3.21 1.05; H(l) -3.94 0.53 1.04"}, "run_times": ["a search for a fragment's layers with the learned potential PET-MAD (142 atoms): 2,122 s on 16 vCPUs (AMD EPYC).", "anneals by molecular dynamics, and relaxations with a learned potential, and not DFT (120 atoms): 104 s on one shared H100.", "relaxations with a learned potential, and not DFT, 2 runs (120 to 145 atoms): 1 to 2 s each on one shared H100.", "rev-vdW-DF2 relaxation of a slab in our DFT code, 9 runs (120 to 145 atoms): 72 to 4,053 s each on 16 vCPUs (AMD EPYC, Intel Xeon).", "rev-vdW-DF2 single point on a slab in our DFT code, with a search for lower electronic states, 3 runs (120 atoms): 57 to 734 s each on 16 vCPUs (AMD EPYC).", "a search for a fragment's poses with the learned potential PET-MAD (125 atoms): 539 s on 16 vCPUs (AMD EPYC).", "a search for a fragment's poses among spectators with the learned potential PET-MAD, 2 runs (145 atoms): 360 to 601 s each on 16 vCPUs (AMD EPYC, Intel Xeon).", "r²SCAN+rVV10 single point on a slab in our DFT code, with a search for lower electronic states, 2 runs (120 to 145 atoms): 262 to 453 s each on 16 vCPUs (AMD EPYC).", "optB88-vdW single point on a slab in our DFT code, with a search for lower electronic states, 2 runs (120 to 145 atoms): 132 to 135 s each on 16 vCPUs (AMD EPYC).", "RPBE single point on a slab in our DFT code, with a search for lower electronic states, 2 runs (120 to 145 atoms): 77 to 210 s each on 16 vCPUs (AMD EPYC, Intel Xeon).", "a run of our DFT code that needed more memory (145 atoms): 404 s on 16 vCPUs (AMD EPYC).", "rev-vdW-DF2 single point on a slab in our DFT code, with a search for lower electronic states (145 atoms): 518 s on 32 vCPUs (AMD EPYC).", "rev-vdW-DF2 force constants of an adsorbate by finite differences in our DFT code, 5 runs (145 atoms): 1,239 to 1,879 s each on 16 vCPUs (AMD EPYC, Intel Xeon)."]}